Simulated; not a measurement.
{"formula": "CuAu2F8", "space_group": "P2_1/c", "property": "lattice thermal conductivity", "of": {"temperature_K": 600}, "method": {"name": "the phonons' Boltzmann equation with three-phonon, four-phonon and isotope scattering but none by spins, and wave-like tunnelling between branches, on forces from r²SCAN", "program": "The DFT code, phono3py 4.13 and FourPhonon 1.3, with our own scripts for the force constants", "known_error": "In our tests near 300 K, some in PBEsol, crystals that were too anharmonic for this method or had imaginary modes came out at 0.3 to 4 times the measured value."}, "notes": ["The crystal is taken as perfectly ordered, and any mixing of its elements on one kind of site, as in a solid solution, would usually lower the conductivity, and greatly if their masses differ widely.", "The forces are those of the ferromagnetic state that was calculated, at 0 K. Heat that the spins carry is left out, and so is their scattering of phonons. That scattering would lower the lattice's part, above all where the spins are disordered. In our test at 300 K, MnF₂, MnO and MnTe, and NiO and Fe₂O₃ with a U, came out at 0.7 to 1.4 times their measured conductivities, but Cr₂O₃ at 3.4 times.", "An element's sites are numbered in the order in which the structure lists them.", "Wavevectors q are in the reciprocal axes of the conventional cell.", "The values leave out spin–orbit coupling.", "The remaining notes are on the crystal's structure and ground state.", "r²SCAN can choose the wrong magnetic order, or give one to a crystal that really has none."], "caution": "Some of these results are doubtful; see the notes after them.", "structure": {"cell": {"a": 5.31, "b": 10.902, "c": 7.626, "beta": 136.75}, "sites": [["Cu", "2a", 0, 0, 0], ["Au", "4e", 0.2328, 0.1828, 0.7615], ["F", "4e", 0.082, 0.0273, 0.7944], ["F", "4e", 0.0829, 0.726, 0.2478], ["F", "4e", 0.3722, 0.1626, 0.2281], ["F", "4e", 0.4506, 0.5909, 0.7426]], "relaxed_in": "r²SCAN", "starting_structure": "a guess, made by putting other elements into another crystal's structure, and relaxing or resizing it with learned potentials"}, "values": {"conductivity_W_per_m_K": null}, "ground_state": {"method": "r²SCAN", "program": "dft", "energy_above_hull_meV_per_atom": 0, "magnetic_order": "ferromagnetic"}, "notes_on_the_results": {"notes": ["The conductivity isn't settled, since at 600 K the calculated widths of its phonons are on average 8.7% of their frequencies, and we trust this perturbation theory only up to 8%. The fitted force constants give no imaginary phonon.", "The solution itself came to 1.08 W/(m K), as a mean over directions. That and the figures below may be far off, and count as no values. In our tests, crystals that were too anharmonic mostly came out at 0.4 to 0.9 times their measured conductivities, but CuI at 4 times. The force constants were fitted to the forces in 70 randomly displaced supercells, with Born charges found by perturbation theory with PBEsol+U, on the crystal as relaxed in that, with a U of 7 eV on Cu.", "By direction, the solution came to 1.71 W/(m K) along a, 1.06 along b and 1.10 along c, and its principal values are 0.45, 1.06 and 1.71. The lowest lies 1° from the normal to a and b.", "The heat capacity is 2.87 MJ/(m³ K). In displacements as large as classical thermal motion's, the cubic forces are 25% of the harmonic ones. The strongest bonds set that figure, which says little of a loosely held atom. Over all the modes, most of which carry little heat, the phonons' widths are on average 8.7% of their frequencies. Four-phonon collisions make 24% of the scattering of those that carry the heat.", "Half of the heat is carried by phonons below 37 cm⁻¹, and nine tenths below 103, in a spectrum that reaches 632 and whose widest gap runs from 395 to 484. Half is carried by free paths of over 5.8 nm, in modes that hold 1.3% of the heat capacity. Half is carried by phonons that are faster than 1.5 km/s, and half by those that live longer than 3.2 ps. These medians follow whichever modes still carry the heat, so more scattering can raise them. Those figures are of the mean over directions. In the worst one, half of the heat is carried by modes that hold 0.61% of the heat capacity, and the carriers' velocities have a median component that way of 0.82 km/s, and their lifetimes a median of 3.6 ps. In the best, those are 1.0%, 1.3 km/s and 3.2 ps.", "By frequency, in steps of 20 cm⁻¹ from zero, the shares of the heat are 16, 39, 24, 8, 3, 1, 1, 1, 1 and 1%, with 5% above 200. By branch, counted from the lowest at each wavevector, the first 6 carry 24, 19, 15, 11, 8 and 4%, and the other 60 together 20%.", "These are the 8 modes with the largest shares of the heat on this mesh of 315 wavevectors, each with its number of equivalent wavevectors, its frequency, speed and lifetime, and their joint share: branch 1 at q = (2/63, 0, 5/63), ×2, 9 cm⁻¹, 1.9 km/s, 32 ps, 2.6%; branch 3 at q = (0, 1/5, 0), ×2, 21 cm⁻¹, 3.2 km/s, 11 ps, 2.0%; branch 4 at q = (1/7, 1/5, −1/7), ×4, 38 cm⁻¹, 2.8 km/s, 5.6 ps, 1.9%; branch 1 at q = (2/63, 1/5, 5/63), ×4, 13 cm⁻¹, 1.8 km/s, 15 ps, 1.8%; branch 2 at q = (1/7, 1/5, −1/7), ×4, 22 cm⁻¹, 2.0 km/s, 9.9 ps, 1.7%; branch 3 at q = (1/9, 0, −2/9), ×2, 25 cm⁻¹, 3.0 km/s, 6.7 ps, 1.6%; branch 2 at q = (1/9, 1/5, −2/9), ×4, 20 cm⁻¹, 1.9 km/s, 10 ps, 1.6%; branch 1 at q = (1/7, 0, −1/7), ×2, 11 cm⁻¹, 1.5 km/s, 26 ps, 1.6%. The modes nearest Γ also stand for the longer waves that the mesh misses, so their shares, and those of the lowest frequencies, depend on the mesh. The four-phonon rates are sampled at random, so the lifetime and share of a mode that is scattered mostly that way can be far off.", "It would be 22% higher without four-phonon scattering, the same with one isotope of each element, and 1% lower by relaxation times, which treat every collision as resisting the flow. Tunnelling between modes gives 38% of it, or 0.41 W/(m K), which is left out of the shares of the heat above. Our own correction for the longest sound waves, which phono3py's mesh samples poorly, gives 7% of the conductivity. In grains of 100 nm, whose walls scatter every phonon, it is 1.01 W/(m K), or 94% as much. That includes 0.41 W/(m K) of tunnelling, which was calculated again with the walls' scattering added to the modes' widths. Of the heat in those grains, tunnelling aside, half is carried below 39 cm⁻¹ and nine tenths below 119, and the lowest three branches carry 55%. With tunnelling, the conductivity within such a grain is 1.60 W/(m K) along a, 1.00 along b and 1.05 along c. Tunnelling isn't calculated again for the mean values without four-phonon scattering and with one isotope of each element, but is held at 0.41 W/(m K).", "By the fitted force constants, the lowest optical mode at Γ is 28 cm⁻¹, with 72% of its kinetic energy on Au and 28% on F (11% on F2 and 10% on F3); and the lowest mode of the waves that double the cell, at q = (0, 1/2, 0), is 22 cm⁻¹, with 66% of its kinetic energy on Au and 27% on F. Under 40 cm⁻¹ the fit can be off by tens of cm⁻¹, and can hide a weak instability. A mode can be low because its atoms are heavy, so these shares needn't show which atom is held most loosely.", "At 600 K its phonons are strongly damped. Heat then also shifts their frequencies, which is left out, and can change the value by a third or more.", "A separate calculation of its harmonic spectrum, by frozen waves, found no imaginary mode at its own wavevectors.", "The remaining notes are on the crystal's structure and ground state.", "Without a U, the gap in r²SCAN of a compound with moments on an open d shell can be several times too narrow."]}, "run_times": {"this_property": ["Drawing of randomly displaced supercells: 2 s on 4 vCPUs (AMD EPYC).", "r²SCAN single point, 74 runs (spin-polarised): from 21 s (88 atoms, 6 k-points) to 3.0 min (110 atoms, 2×2×2 k-mesh) on 16 vCPUs, summing to 1.9 h.", "PBEsol+U single point, 4 runs (22 atoms, spin-polarised): from 16 s (16 k-points, light settings) to 54 s (40 k-points) on 4 vCPUs (Intel Xeon), summing to 2.3 min.", "PBEsol+U single point (22 atoms, 128 k-points, spin-polarised): 49 s on 16 vCPUs (Intel Xeon).", "PBEsol+U search for the lowest filling of the orbitals, 2 runs (22 atoms, 8 k-points, spin-polarised, light settings): 19 s to 3.5 min each on 4 vCPUs (Intel Xeon).", "PBEsol+U relaxation (22 atoms, 40 k-points, spin-polarised, 7 steps): 32 s on 16 vCPUs (Intel Xeon).", "PBEsol+U single point with band energies, 2 runs (22 atoms, 128 k-points, spin-polarised): 21 s (bands at 30 k-points) and 56 s (bands at 98 k-points) on 16 vCPUs (Intel Xeon).", "PBEsol+U DFPT permittivity and Born charges with their ground state (22 atoms, 48 k-points, further k-points of its own for the field's response, spin-polarised): 1.7 min on 16 vCPUs (Intel Xeon).", "phono3py and FourPhonon, phonon Boltzmann transport with three-phonon scattering and randomly sampled four-phonon processes, after a fit of force constants to given forces (22 atoms, 315 three-phonon q-points): 6.6 min on 16 vCPUs (AMD EPYC).", "Together these used 34 vCPU-hours."]}}